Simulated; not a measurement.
{"formula": "Ba6P2Br3Cl", "space_group": "C2/m", "property": "optical response and colour of a metal", "method": {"name": "r²SCAN+rVV10", "program": "dft", "known_error": "In our tests on 21 metals, its reflectance near 633 nm missed the measured one by 4 percentage points in the median, but by 19 to 28 in copper, TiN and AuAl₂, and in an earlier test by 38 in VN."}, "notes": ["The spectrum is that of independent particles, without local fields or spin–orbit coupling. The free electrons' damping isn't calculated, but taken as 0.1 eV. The transitions between bands are smeared by 0.1 eV, and their lifetimes, which would smooth peaks and dips, are left out.", "A reflectance is a flat surface's at normal incidence, and the colour is that of its mirror reflection in daylight. They and ε are means over polarisations. The film is free-standing and has that mean ε, and the sunlight is AM1.5G. The sphere is far smaller than the wavelength, and a value for a range is a mean over photon energy.", "The lowest plasmon is taken as the first energy at which ε₁ rises through zero with an ε₂ under 2, or under 5 if that zero is sharp. The strongest peak of energy loss can lie far higher."], "values": {"unscreened_plasma_energy_of_free_electrons_eV": 2.92, "least_unscreened_plasma_energy_over_polarisations_eV": 2.86, "polarisation_of_plasmon_and_onset": "none, as they are those of the mean ε", "lowest_plasmon_eV": 1.41, "interband_onset_eV": null, "width_of_clear_window_above_plasmon_eV": 0.63, "reflectance_percent": {"450 nm": 16, "550 nm": 16, "633 nm": 11, "650 nm": 9}, "permittivity_at_633_nm": {"ε1": 3.8, "ε2": 0.73}, "interband_ε2": {"0.5 eV": 2.9, "0.75 eV": 1.8, "1 eV": 0.79, "1.25 eV": 0.48, "1.5 eV": 0.36, "2 eV": 0.8, "3 eV": 2.6, "5 eV": 2.9}, "colour_CIELAB": {"L*": 46, "a*": -7, "b*": -2, "C*": 7}, "sunlight_absorbed_by_an_opaque_piece_percent": 69, "daylight_through_a_10_nm_film_percent": 79, "width_of_hyperbolic_range_eV": 0.0, "absorption_of_a_small_sphere_in_water_um2_per_um3": {"400 to 700 nm": 9.0, "700 to 1350 nm": 24}, "mean_interband_ε2_from_800_to_2500_nm": 1.3}, "structure": {"cell": {"a": 20.293, "b": 4.626, "c": 9.283, "beta": 104.79}, "sites": [["Ba", "4i", 0.1642, 0, 0.6006], ["Ba", "4i", 0.1738, 0, 0.0651], ["Ba", "4i", 0.493, 0, 0.2537], ["P", "4i", 0.3373, 0, 0.1754], ["Br", "2a", 0, 0, 0], ["Br", "4i", 0.3341, 0, 0.6678], ["Cl", "2c", 0, 0, 0.5]], "relaxed_in": "r²SCAN+rVV10", "starting_structure": "a calculated one from the Alexandria database"}, "ground_state": {"method": "r²SCAN+rVV10", "program": "dft", "energy_above_hull_meV_per_atom": 18, "magnetic_order": "none"}, "notes_on_the_results": {"notes": ["The free electrons' plasma energy is 2.92 eV (3.0 perpendicular to the ab plane, 2.9 along b and 2.9 along a). With the transitions between bands, the lowest plasmon lies at 1.41 eV, where the mean ε₁ rises through zero and ε₂, with the free electrons' part, is 0.71.", "Up to 8 eV, the mean ε₂ of the transitions between bands has a local peak of 4.5 at 6.4 eV. It is already over 1 at 0.3 eV, the lowest energy that is looked at, so no onset is given. But it falls under 1 higher up. Counting only energies below 5 eV, it stays there longest from 0.92 eV, and that stretch ends at 2.04 eV. It stays under 1 from the plasmon up to 2.04 eV, which is a clear window of 0.63 eV.", "At 633 nm, depending on the polarisation, the reflectance runs from 9 to 12%, a contrast of 2 points by the unrounded values.", "Between 0.5 and 5 eV, a small sphere of it in water absorbs with its most prominent peak at 1.12 eV, where its cross-section for each volume is 92 μm² per μm³ and ε is −3.6 + 1.1i for the polarisation that absorbs most. The sphere's plasmon needs ε₁ near −3.5 and a small ε₂."]}, "run_times": {"this_property": ["r²SCAN+rVV10 single point with independent-particle optics (12 atoms, 160 k-points, 80-point k-mesh for the optics, 192 bands, k·p interpolation between the k-points): 72 s on 16 vCPUs (Intel Xeon)."]}}